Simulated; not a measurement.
{"material": "amorphous Ga₀.₆Zr₀.₄O₁.₂₄N₀.₃₁ on Si", "family": "amorphous insulators on silicon, germanium and other cubic channels", "design": {"channel": "Si", "host": "Ga", "guest": "Zr", "share": 0.4, "nitrogen": 0.2}, "what": "one periodic stack of amorphous Ga₀.₆Zr₀.₄O₁.₂₄N₀.₃₁ and Si(001), with two interfaces", "formula": "Ga30Zr20N18O74Si88", "method": "A stack is periodic, with two abrupt interfaces on Si(001), and has no native oxide, interlayer, hydrogen or fixed charge. The insulator has just enough extra anions to take the electrons of the faces' cut bonds. The insulator was melted and quenched between the faces by the learned potential PET-MAD, with every mass set to 25 u, under restraints that keep the channel whole, its back bonds free of anions, the anions apart and the film unpolarised. Then r²SCAN relaxed it for up to about eight steps at one k-point, with the channel's inner planes held, and lined up the two sides by the potentials at their atoms. The insulator's edges are medians over 6 cells of the glass alone, which PET-MAD quenched and r²SCAN relaxed. They are from PBE0 with 1/ε∞ of exact exchange, in one snapshot of PET-MAD's zero-point and 300 K vibrations. The channel's edges are HSE06's at r²SCAN's lattice, with the valence edge raised as spin–orbit coupling raises r²SCAN's. The code is our DFT code, but for the channel's lattice and spin–orbit shift and the glass's ε∞, which are VASP's.", "check_against_measurements": {"summary": "This method failed its check, against internal photoemission from one group on 12 channels and photoemission from seven groups on silicon. Between channels, a change in the insulator's conduction edge over the channel's valence edge was 0.68 eV off (root mean square), where 0.5 was allowed and predicting no change gives 0.70. A change of insulator was 0.69 eV off for electrons, against 0.64, and 0.87 for holes, against 0.92. Without silica, both were about twice as far off as predicting no change. Against internal photoemission, the conduction edges of insulators other than silica lay 0.5 eV too low on silicon, on average, and 0.5 eV too high on germanium. Barriers for holes were 0.7 eV too high on average, and Al₂O₃'s and HfO₂'s on silicon 0.9 to 2.3 eV too high. Nine of the alloy channels weren't compared, SiGe among them. The channel's gap, which the barrier for electrons subtracts, is unchecked, as are the density, the permittivity and the bonds.", "properties": {}}, "caveats": ["The potential feels no long-range field, and it sets where the ions near the interface end up, and so the interface's dipole. Melting eight pairs again in r²SCAN moved their mean barriers by up to 0.7 eV, and the standard errors leave that out.", "A stack has a gap if r²SCAN gives it over 0.3 eV at its one k-point. The others are averaged in, and the mean is unsound if they are the majority.", "By our own rule, a cell is partly crystallised if its cations' strongest Bragg peak is over half a perfect crystal's. Glassy ones have 0.15 to 0.4 of it, and some lie between.", "The hybrid's gaps of these glasses can miss those of real films by about 2 eV either way. Silica's is 9.9 eV against a measured 8.9 (Afanas'ev and Stesmans, 2000)."], "this_stack": {"electron_barrier_ev": 0.797, "hole_barrier_ev": 2.47, "r2scan_gap_at_one_k_point_ev": 0.043}, "mean_of_all_stacks": {"electron_barrier_ev": 0.492, "hole_barrier_ev": 2.775, "percent_with_a_gap": 60.0}, "partly_crystallised": false, "strongest_bragg_peak_of_the_cations": 0.223, "mean_atom_of_the_channel_faces": {"bonds_to_insulator_anions": 2.0, "bonds_to_insulator_cations": 0.125, "bonds_along_the_face": 0.0, "share_with_under_four_bonds": 0.0}, "largest_force_left_ev_angstrom": 0.093, "quench_ps": 15.0, "structure_from_learned_potential": {"lattice_angstrom": [[10.88, 0.0, 0.0], [0.0, 10.88, 0.0], [0.0, 0.0, 31.744]], "sites_fractional": [["Si", 0.9757, 0.9727, 0.4267], ["Si", 0.2745, 0.2627, 0.4303], ["Si", 0.0337, 0.5042, 0.4328], ["Si", 0.2325, 0.7196, 0.4265], ["Si", 0.5266, 0.028, 0.429], ["Si", 0.7331, 0.2385, 0.4248], ["Si", 0.4849, 0.4679, 0.4295], ["Si", 0.7595, 0.7754, 0.4347], ["Si", 0.1302, 0.3681, 0.3863], ["Si", 0.3763, 0.1221, 0.3858], ["Si", 0.1236, 0.8674, 0.386], ["Si", 0.3789, 0.6153, 0.3861], ["Si", 0.6209, 0.3716, 0.3819], ["Si", 0.8749, 0.1214, 0.3846], ["Si", 0.6261, 0.8756, 0.3864], ["Si", 0.8717, 0.6185, 0.3936], ["Si", 0.0006, 0.2483, 0.3434], ["Si", 0.2475, 0.9974, 0.344], ["Si", 0.9936, 0.7431, 0.3449], ["Si", 0.2511, 0.4964, 0.3426], ["Si", 0.4958, 0.2465, 0.3412], ["Si", 0.7481, 0.9991, 0.3421], ["Si", 0.4999, 0.7488, 0.3443], ["Si", 0.7514, 0.5027, 0.3444], ["Si", 0.125, 0.125, 0.2999], ["Si", 0.375, 0.375, 0.2999], ["Si", 0.125, 0.625, 0.2999], ["Si", 0.375, 0.875, 0.2999], ["Si", 0.625, 0.125, 0.2999], ["Si", 0.875, 0.375, 0.2999], ["Si", 0.625, 0.625, 0.2999], ["Si", 0.875, 0.875, 0.2999], ["Si", 0.0, 0.0, 0.257], ["Si", 0.25, 0.25, 0.257], ["Si", 0.0, 0.5, 0.257], ["Si", 0.25, 0.75, 0.257], ["Si", 0.5, 0.0, 0.257], ["Si", 0.75, 0.25, 0.257], ["Si", 0.5, 0.5, 0.257], ["Si", 0.75, 0.75, 0.257], ["Si", 0.125, 0.375, 0.2142], ["Si", 0.375, 0.125, 0.2142], ["Si", 0.125, 0.875, 0.2142], ["Si", 0.375, 0.625, 0.2142], ["Si", 0.625, 0.375, 0.2142], ["Si", 0.875, 0.125, 0.2142], ["Si", 0.625, 0.875, 0.2142], ["Si", 0.875, 0.625, 0.2142], ["Si", 0.0, 0.25, 0.1714], ["Si", 0.25, 0.0, 0.1714], ["Si", 0.0, 0.75, 0.1714], ["Si", 0.25, 0.5, 0.1714], ["Si", 0.5, 0.25, 0.1714], ["Si", 0.75, 0.0, 0.1714], ["Si", 0.5, 0.75, 0.1714], ["Si", 0.75, 0.5, 0.1714], ["Si", 0.125, 0.125, 0.1285], ["Si", 0.375, 0.375, 0.1285], ["Si", 0.125, 0.625, 0.1285], ["Si", 0.375, 0.875, 0.1285], ["Si", 0.625, 0.125, 0.1285], ["Si", 0.875, 0.375, 0.1285], ["Si", 0.625, 0.625, 0.1285], ["Si", 0.875, 0.875, 0.1285], ["Si", 0.0012, 0.9973, 0.0857], ["Si", 0.2482, 0.2523, 0.084], ["Si", 0.0001, 0.5022, 0.0836], ["Si", 0.2493, 0.751, 0.0842], ["Si", 0.4972, 0.0037, 0.082], ["Si", 0.7481, 0.2506, 0.0836], ["Si", 0.5056, 0.4955, 0.0855], ["Si", 0.7504, 0.7554, 0.0862], ["Si", 0.1307, 0.3841, 0.0395], ["Si", 0.3638, 0.1268, 0.0373], ["Si", 0.121, 0.8734, 0.0401], ["Si", 0.3849, 0.6268, 0.0449], ["Si", 0.6244, 0.374, 0.0376], ["Si", 0.8805, 0.1259, 0.0439], ["Si", 0.6389, 0.8852, 0.0412], ["Si", 0.8762, 0.6362, 0.0424], ["Si", 0.0151, 0.2402, 0.0], ["Si", 0.208, 0.0208, 0.994], ["Si", 0.9747, 0.7757, 0.9936], ["Si", 0.2787, 0.4986, 0.9978], ["Si", 0.4674, 0.2749, 0.994], ["Si", 0.7829, 0.992, 0.9939], ["Si", 0.5286, 0.7375, 0.0039], ["Si", 0.7346, 0.5332, 0.0002], ["O", 0.0816, 0.5885, 0.8102], ["Ga", 0.7098, 0.4557, 0.4891], ["O", 0.0296, 0.0411, 0.7243], ["O", 0.6783, 0.7373, 0.4758], ["Zr", 0.129, 0.3624, 0.8463], ["O", 0.8097, 0.1249, 0.7974], ["Zr", 0.6567, 0.5734, 0.909], ["Ga", 0.6505, 0.8961, 0.702], ["Ga", 0.378, 0.3077, 0.506], ["O", 0.1278, 0.6196, 0.4407], ["O", 0.6786, 0.3775, 0.9134], ["O", 0.3299, 0.3101, 0.6419], ["O", 0.632, 0.1342, 0.4387], ["O", 0.3047, 0.7683, 0.4666], ["Ga", 0.1262, 0.609, 0.7537], ["O", 0.0105, 0.5219, 0.7225], ["Ga", 0.201, 0.3707, 0.604], ["O", 0.2198, 0.714, 0.8815], ["O", 0.5123, 0.2124, 0.951], ["Ga", 0.21, 0.2233, 0.6787], ["O", 0.8067, 0.5527, 0.8725], ["O", 0.039, 0.2006, 0.5494], ["O", 0.701, 0.3769, 0.7862], ["O", 0.2054, 0.5342, 0.6341], ["Ga", 0.3579, 0.956, 0.6802], ["O", 0.8037, 0.5249, 0.9547], ["Zr", 0.127, 0.7951, 0.8186], ["Ga", 0.647, 0.3601, 0.7314], ["Ga", 0.1241, 0.6108, 0.9173], ["O", 0.6326, 0.8234, 0.6469], ["O", 0.1664, 0.2436, 0.7947], ["Zr", 0.783, 0.3582, 0.638], ["Ga", 0.6369, 0.0725, 0.8149], ["O", 0.4418, 0.464, 0.7967], ["Zr", 0.157, 0.0771, 0.7696], ["Ga", 0.4696, 0.2389, 0.5878], ["N", 0.2698, 0.5601, 0.7251], ["N", 0.9403, 0.2907, 0.9569], ["N", 0.4741, 0.3329, 0.7185], ["N", 0.4757, 0.9986, 0.4779], ["Zr", 0.4159, 0.8421, 0.7751], ["O", 0.5787, 0.3216, 0.6244], ["O", 0.7761, 0.3128, 0.4672], ["Ga", 0.8488, 0.2939, 0.7981], ["O", 0.9515, 0.6994, 0.5928], ["O", 0.8475, 0.2813, 0.5843], ["Ga", 0.5706, 0.3786, 0.8241], ["O", 0.9205, 0.287, 0.7441], ["O", 0.023, 0.4247, 0.4756], ["O", 0.8358, 0.2138, 0.8872], ["Zr", 0.9621, 0.3721, 0.5334], ["Zr", 0.8742, 0.3927, 0.9072], ["Ga", 0.4858, 0.1439, 0.7248], ["Ga", 0.8766, 0.9754, 0.502], ["O", 0.9821, 0.9417, 0.6397], ["O", 0.4111, 0.9039, 0.8751], ["Zr", 0.654, 0.1875, 0.9103], ["O", 0.4811, 0.8244, 0.543], ["O", 0.3735, 0.3896, 0.9819], ["Ga", 0.9088, 0.6058, 0.8284], ["O", 0.0391, 0.9712, 0.81], ["Zr", 0.5929, 0.8499, 0.8705], ["N", 0.0155, 0.0491, 0.4715], ["Ga", 0.8794, 0.9732, 0.8302], ["O", 0.5565, 0.5058, 0.8601], ["N", 0.8084, 0.937, 0.7157], ["O", 0.5337, 0.0158, 0.6798], ["O", 0.2402, 0.5893, 0.9589], ["O", 0.9518, 0.4242, 0.6531], ["O", 0.0734, 0.7754, 0.7555], ["Zr", 0.3901, 0.5965, 0.8469], ["O", 0.6658, 0.1885, 0.7232], ["O", 0.048, 0.479, 0.8961], ["N", 0.0976, 0.1202, 0.978], ["N", 0.8767, 0.8817, 0.9721], ["O", 0.5913, 0.7793, 0.738], ["O", 0.624, 0.0296, 0.8767], ["Ga", 0.8147, 0.624, 0.5656], ["N", 0.3769, 0.3701, 0.4509], ["N", 0.8218, 0.503, 0.5268], ["O", 0.7771, 0.0117, 0.607], ["O", 0.7254, 0.7612, 0.9047], ["Ga", 0.4667, 0.3983, 0.6616], ["O", 0.3269, 0.3212, 0.5619], ["O", 0.342, 0.8596, 0.633], ["Zr", 0.3397, 0.816, 0.921], ["N", 0.26, 0.958, 0.5398], ["Zr", 0.9881, 0.1327, 0.9197], ["O", 0.9595, 0.9741, 0.5545], ["Ga", 0.3663, 0.8838, 0.5001], ["O", 0.3021, 0.7105, 0.8018], ["Ga", 0.5606, 0.0785, 0.5226], ["Ga", 0.3727, 0.446, 0.7464], ["Ga", 0.8898, 0.8186, 0.9115], ["Ga", 0.7011, 0.7627, 0.7845], ["O", 0.9189, 0.9755, 0.888], ["Ga", 0.8451, 0.5781, 0.7272], ["Zr", 0.6786, 0.639, 0.6609], ["O", 0.0733, 0.4462, 0.5735], ["O", 0.5277, 0.2474, 0.5278], ["Zr", 0.9747, 0.8549, 0.6985], ["N", 0.5025, 0.0604, 0.5844], ["O", 0.7363, 0.0794, 0.9559], ["O", 0.4653, 0.8155, 0.967], ["O", 0.4847, 0.6835, 0.8979], ["N", 0.7238, 0.9029, 0.8186], ["O", 0.2785, 0.461, 0.8606], ["N", 0.87, 0.8755, 0.451], ["Ga", 0.0398, 0.356, 0.707], ["O", 0.1193, 0.7295, 0.6717], ["O", 0.8592, 0.1939, 0.6616], ["Zr", 0.0198, 0.5981, 0.6414], ["O", 0.9398, 0.3839, 0.8336], ["O", 0.5137, 0.032, 0.7721], ["O", 0.6171, 0.6252, 0.9816], ["O", 0.3559, 0.8156, 0.7146], ["N", 0.3038, 0.0987, 0.7098], ["O", 0.566, 0.5088, 0.4705], ["O", 0.741, 0.5425, 0.6125], ["O", 0.5357, 0.749, 0.8165], ["Zr", 0.9512, 0.1266, 0.6062], ["Ga", 0.6191, 0.9866, 0.6224], ["N", 0.7213, 0.4737, 0.6957], ["O", 0.7519, 0.7803, 0.5639], ["Zr", 0.3005, 0.662, 0.6721], ["O", 0.2639, 0.9409, 0.7929], ["O", 0.9668, 0.7571, 0.8557], ["O", 0.2455, 0.2039, 0.4793], ["O", 0.5831, 0.2224, 0.8422], ["O", 0.1199, 0.2092, 0.6264], ["Zr", 0.1385, 0.0818, 0.5167], ["Ga", 0.3769, 0.9295, 0.5816], ["Zr", 0.8442, 0.1183, 0.7216], ["N", 0.8128, 0.6372, 0.7804], ["Ga", 0.6404, 0.8273, 0.5226], ["O", 0.4752, 0.5708, 0.6598], ["O", 0.1025, 0.2168, 0.882], ["N", 0.861, 0.6929, 0.6792], ["Ga", 0.8836, 0.8689, 0.5954], ["O", 0.7093, 0.9907, 0.5173], ["O", 0.013, 0.7191, 0.9448], ["O", 0.2438, 0.9431, 0.9518]]}, "structure_after_r2scan": {"lattice_angstrom": [[10.88, 0.0, 0.0], [0.0, 10.88, 0.0], [0.0, 0.0, 31.744]], "sites_fractional": [["Si", 0.9743, 0.974, 0.4279], ["Si", 0.2723, 0.2633, 0.4322], ["Si", 0.0329, 0.5051, 0.4343], ["Si", 0.2311, 0.7199, 0.4279], ["Si", 0.5254, 0.0292, 0.4306], ["Si", 0.7315, 0.2392, 0.4259], ["Si", 0.4835, 0.4678, 0.4311], ["Si", 0.7582, 0.776, 0.4361], ["Si", 0.1282, 0.3681, 0.3872], ["Si", 0.3741, 0.1221, 0.3868], ["Si", 0.1227, 0.8682, 0.3869], ["Si", 0.3787, 0.6159, 0.3873], ["Si", 0.6194, 0.3727, 0.3827], ["Si", 0.8746, 0.1232, 0.3854], ["Si", 0.6241, 0.8762, 0.3874], ["Si", 0.8704, 0.6187, 0.3945], ["Si", 0.0001, 0.2485, 0.3436], ["Si", 0.247, 0.9968, 0.3442], ["Si", 0.9933, 0.7431, 0.3457], ["Si", 0.2511, 0.4961, 0.3437], ["Si", 0.4951, 0.246, 0.3421], ["Si", 0.7477, 0.9995, 0.3431], ["Si", 0.4994, 0.7487, 0.3446], ["Si", 0.7512, 0.5025, 0.3448], ["Si", 0.125, 0.125, 0.2999], ["Si", 0.375, 0.375, 0.2999], ["Si", 0.125, 0.625, 0.2999], ["Si", 0.375, 0.875, 0.2999], ["Si", 0.625, 0.125, 0.2999], ["Si", 0.875, 0.375, 0.2999], ["Si", 0.625, 0.625, 0.2999], ["Si", 0.875, 0.875, 0.2999], ["Si", 0.0, 0.0, 0.257], ["Si", 0.25, 0.25, 0.257], ["Si", 0.0, 0.5, 0.257], ["Si", 0.25, 0.75, 0.257], ["Si", 0.5, 0.0, 0.257], ["Si", 0.75, 0.25, 0.257], ["Si", 0.5, 0.5, 0.257], ["Si", 0.75, 0.75, 0.257], ["Si", 0.125, 0.375, 0.2142], ["Si", 0.375, 0.125, 0.2142], ["Si", 0.125, 0.875, 0.2142], ["Si", 0.375, 0.625, 0.2142], ["Si", 0.625, 0.375, 0.2142], ["Si", 0.875, 0.125, 0.2142], ["Si", 0.625, 0.875, 0.2142], ["Si", 0.875, 0.625, 0.2142], ["Si", 0.0, 0.25, 0.1714], ["Si", 0.25, 0.0, 0.1714], ["Si", 0.0, 0.75, 0.1714], ["Si", 0.25, 0.5, 0.1714], ["Si", 0.5, 0.25, 0.1714], ["Si", 0.75, 0.0, 0.1714], ["Si", 0.5, 0.75, 0.1714], ["Si", 0.75, 0.5, 0.1714], ["Si", 0.125, 0.125, 0.1285], ["Si", 0.375, 0.375, 0.1285], ["Si", 0.125, 0.625, 0.1285], ["Si", 0.375, 0.875, 0.1285], ["Si", 0.625, 0.125, 0.1285], ["Si", 0.875, 0.375, 0.1285], ["Si", 0.625, 0.625, 0.1285], ["Si", 0.875, 0.875, 0.1285], ["Si", 0.0008, 0.9976, 0.086], ["Si", 0.2485, 0.2515, 0.0843], ["Si", 0.9999, 0.5027, 0.0844], ["Si", 0.2487, 0.7515, 0.085], ["Si", 0.497, 0.0038, 0.0825], ["Si", 0.7475, 0.2511, 0.0844], ["Si", 0.5053, 0.4955, 0.0861], ["Si", 0.7504, 0.7563, 0.0865], ["Si", 0.1304, 0.3852, 0.0407], ["Si", 0.3643, 0.1257, 0.0375], ["Si", 0.1218, 0.8735, 0.0406], ["Si", 0.3836, 0.6275, 0.0462], ["Si", 0.6243, 0.3738, 0.0383], ["Si", 0.8792, 0.1267, 0.0447], ["Si", 0.6388, 0.887, 0.0416], ["Si", 0.8774, 0.6369, 0.043], ["Si", 0.0147, 0.2416, 0.0016], ["Si", 0.207, 0.0219, 0.9949], ["Si", 0.9751, 0.7766, 0.9949], ["Si", 0.2794, 0.4982, 0.9996], ["Si", 0.468, 0.2753, 0.9957], ["Si", 0.783, 0.9937, 0.995], ["Si", 0.5268, 0.7379, 0.006], ["Si", 0.7334, 0.5342, 0.0022], ["O", 0.0825, 0.5932, 0.812], ["Ga", 0.7093, 0.4571, 0.49], ["O", 0.0277, 0.0394, 0.726], ["O", 0.6793, 0.7371, 0.4776], ["Zr", 0.1306, 0.3622, 0.848], ["O", 0.8103, 0.1254, 0.7987], ["Zr", 0.6578, 0.5763, 0.9106], ["Ga", 0.6481, 0.8967, 0.7038], ["Ga", 0.3755, 0.3069, 0.5076], ["O", 0.1268, 0.6201, 0.4424], ["O", 0.679, 0.3793, 0.9144], ["O", 0.3265, 0.308, 0.6441], ["O", 0.6312, 0.1347, 0.4399], ["O", 0.3009, 0.7687, 0.4686], ["Ga", 0.1259, 0.6099, 0.755], ["O", 0.0095, 0.5178, 0.7263], ["Ga", 0.1989, 0.3708, 0.6057], ["O", 0.22, 0.7161, 0.8833], ["O", 0.5135, 0.2137, 0.9524], ["Ga", 0.2063, 0.2223, 0.6805], ["O", 0.8087, 0.5561, 0.8745], ["O", 0.0364, 0.2035, 0.5512], ["O", 0.7033, 0.377, 0.7879], ["O", 0.2054, 0.5317, 0.636], ["Ga", 0.3551, 0.9565, 0.6823], ["O", 0.8016, 0.5247, 0.9565], ["Zr", 0.1268, 0.7955, 0.8201], ["Ga", 0.6456, 0.3592, 0.7334], ["Ga", 0.1254, 0.6122, 0.9188], ["O", 0.6299, 0.8226, 0.6488], ["O", 0.1663, 0.244, 0.7959], ["Zr", 0.7787, 0.357, 0.6403], ["Ga", 0.6376, 0.0729, 0.8161], ["O", 0.4456, 0.4681, 0.7981], ["Zr", 0.1558, 0.0766, 0.7714], ["Ga", 0.4675, 0.238, 0.5894], ["N", 0.2687, 0.5594, 0.7267], ["N", 0.9407, 0.2928, 0.9583], ["N", 0.4724, 0.3316, 0.7208], ["N", 0.4743, 0.9994, 0.4796], ["Zr", 0.4152, 0.8423, 0.7764], ["O", 0.5758, 0.3202, 0.6268], ["O", 0.7737, 0.3135, 0.4684], ["Ga", 0.8513, 0.2944, 0.7996], ["O", 0.9468, 0.6993, 0.594], ["O", 0.8454, 0.2829, 0.5865], ["Ga", 0.5735, 0.3808, 0.826], ["O", 0.9214, 0.2841, 0.7453], ["O", 0.0208, 0.4274, 0.4777], ["O", 0.8374, 0.2176, 0.8885], ["Zr", 0.9602, 0.3754, 0.5358], ["Zr", 0.875, 0.395, 0.909], ["Ga", 0.4838, 0.144, 0.7267], ["Ga", 0.8748, 0.9768, 0.5032], ["O", 0.9807, 0.9395, 0.6412], ["O", 0.4136, 0.9074, 0.8766], ["Zr", 0.6535, 0.1901, 0.9114], ["O", 0.4783, 0.8245, 0.5444], ["O", 0.3737, 0.3895, 0.9837], ["Ga", 0.9096, 0.6059, 0.8299], ["O", 0.0389, 0.9711, 0.8119], ["Zr", 0.5938, 0.8522, 0.8715], ["N", 0.0141, 0.0499, 0.4728], ["Ga", 0.8785, 0.9715, 0.8315], ["O", 0.5575, 0.5074, 0.8621], ["N", 0.8067, 0.9349, 0.7177], ["O", 0.5307, 0.016, 0.6817], ["O", 0.2401, 0.5881, 0.9607], ["O", 0.9501, 0.4238, 0.656], ["O", 0.0734, 0.7762, 0.7564], ["Zr", 0.392, 0.5983, 0.8483], ["O", 0.6647, 0.188, 0.7251], ["O", 0.0496, 0.4801, 0.8978], ["N", 0.0964, 0.1217, 0.9799], ["N", 0.8775, 0.8832, 0.974], ["O", 0.5895, 0.7781, 0.7391], ["O", 0.6289, 0.0308, 0.878], ["Ga", 0.8086, 0.625, 0.5674], ["N", 0.376, 0.3691, 0.4522], ["N", 0.8172, 0.5027, 0.5292], ["O", 0.775, 0.0108, 0.61], ["O", 0.7256, 0.7648, 0.9063], ["Ga", 0.4632, 0.3957, 0.664], ["O", 0.3234, 0.3195, 0.5637], ["O", 0.3402, 0.8622, 0.6346], ["Zr", 0.3406, 0.8188, 0.9222], ["N", 0.2591, 0.9621, 0.5413], ["Zr", 0.9863, 0.134, 0.9212], ["O", 0.9559, 0.976, 0.5563], ["Ga", 0.3634, 0.8855, 0.5013], ["O", 0.3027, 0.7113, 0.8034], ["Ga", 0.5587, 0.0788, 0.5244], ["Ga", 0.372, 0.4462, 0.7487], ["Ga", 0.8902, 0.8207, 0.9129], ["Ga", 0.6993, 0.7621, 0.7858], ["O", 0.9176, 0.9778, 0.8893], ["Ga", 0.8451, 0.5767, 0.729], ["Zr", 0.6766, 0.6389, 0.6627], ["O", 0.0672, 0.4503, 0.5773], ["O", 0.5249, 0.2476, 0.5299], ["Zr", 0.9737, 0.8532, 0.6999], ["N", 0.501, 0.06, 0.586], ["O", 0.7388, 0.0822, 0.957], ["O", 0.462, 0.8155, 0.9693], ["O", 0.4851, 0.6861, 0.8994], ["N", 0.7228, 0.9038, 0.8191], ["O", 0.2799, 0.4624, 0.8614], ["N", 0.8677, 0.8778, 0.4516], ["Ga", 0.0368, 0.3558, 0.7081], ["O", 0.1171, 0.7251, 0.6729], ["O", 0.8572, 0.1943, 0.6635], ["Zr", 0.0188, 0.5952, 0.6413], ["O", 0.9423, 0.387, 0.8344], ["O", 0.5121, 0.0321, 0.7739], ["O", 0.6161, 0.626, 0.9839], ["O", 0.3532, 0.8156, 0.7161], ["N", 0.3006, 0.0993, 0.7118], ["O", 0.5639, 0.5092, 0.4723], ["O", 0.738, 0.5412, 0.6145], ["O", 0.5355, 0.75, 0.8179], ["Zr", 0.9476, 0.1277, 0.6079], ["Ga", 0.616, 0.9854, 0.624], ["N", 0.7194, 0.4736, 0.6978], ["O", 0.7467, 0.7815, 0.5659], ["Zr", 0.2994, 0.6609, 0.6738], ["O", 0.263, 0.9407, 0.7941], ["O", 0.9668, 0.7597, 0.8571], ["O", 0.2428, 0.2038, 0.4808], ["O", 0.5837, 0.2235, 0.8434], ["O", 0.1147, 0.2082, 0.6284], ["Zr", 0.1341, 0.0824, 0.5188], ["Ga", 0.3748, 0.9295, 0.5829], ["Zr", 0.842, 0.1166, 0.7235], ["N", 0.8128, 0.638, 0.7821], ["Ga", 0.6376, 0.829, 0.5237], ["O", 0.4726, 0.5682, 0.6625], ["O", 0.102, 0.2187, 0.8841], ["N", 0.8604, 0.6903, 0.6808], ["Ga", 0.8814, 0.8691, 0.5969], ["O", 0.7073, 0.9914, 0.5188], ["O", 0.0141, 0.7201, 0.9465], ["O", 0.2425, 0.9452, 0.9524]]}, "definitions": "The barrier for holes is the channel's valence edge less the insulator's, and that for electrons is the insulator's conduction edge less the channel's. By our own rule, the glass's valence edge passes over one filled level for every 20 anions, which in oxides usually puts it 0.2 to 0.7 eV under the highest, and with nitrogen can put it further. Its conduction edge passes over up to as many empty levels that are spread over fewer than ten atoms.", "run_times": ["r²SCAN and HSE06 on the channel's crystal in our DFT code (8 atoms): 26 s on 16 vCPUs (Intel Xeon).", "melt, quench and vibrations of the glass with PET-MAD, 6 runs (115 atoms): 1,080 to 1,860 s each on 4 vCPUs (Intel Xeon).", "r²SCAN relaxation of the glass in our DFT code, 6 runs (115 atoms): 143 to 589 s each on 16 vCPUs (AMD EPYC, Intel Xeon).", "levels of the glass in our DFT code, once with HSE06 and twice with dielectric-dependent PBE0, 6 runs (115 atoms): 314 to 599 s each on 16 vCPUs (AMD EPYC, Intel Xeon).", "melt and quench of the insulator on the channel with PET-MAD, 10 runs (230 atoms): 1,176 to 1,352 s each on 16 vCPUs (AMD EPYC, Intel Xeon).", "r²SCAN relaxation of the stack in our DFT code, 10 runs (230 atoms): 109 to 415 s each on 16 vCPUs (AMD EPYC, Intel Xeon)."]}